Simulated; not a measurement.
{"formula": "Ba2In6Ge3", "space_group": "P-62m", "property": "optical response and colour of a metal", "method": {"name": "r²SCAN", "program": "dft", "known_error": "In our tests on 21 metals, its reflectance near 633 nm missed the measured one by 4 percentage points in the median, but by 19 to 28 in copper, TiN and AuAl₂, and in an earlier test by 38 in VN."}, "notes": ["The spectrum is that of independent particles, without local fields or spin–orbit coupling. The free electrons' damping isn't calculated, but taken as 0.1 eV. The transitions between bands are smeared by 0.1 eV, and their lifetimes, which would smooth peaks and dips, are left out.", "A reflectance is a flat surface's at normal incidence, and the colour is that of its mirror reflection in daylight. They and ε are means over polarisations. The film is free-standing and has that mean ε, and the sunlight is AM1.5G. The sphere is far smaller than the wavelength, and a value for a range is a mean over photon energy. The dip is the lowest clear local minimum from 390 to 750 nm, and its place is only rough.", "The lowest plasmon is taken as the first energy at which ε₁ rises through zero with an ε₂ under 2, or under 5 if that zero is sharp. The strongest peak of energy loss can lie far higher. Over 8 eV ε₁ often grazes zero, so the plasmon can be many eV wide, and another zero could have counted. Its energy hasn't been tested against measurement."], "structure": {"cell": {"a": 8.976, "c": 4.471}, "sites": [["Ba", "2c", "1/3", "2/3", 0], ["In", "3f", 0.1944, 0, 0], ["In", "3g", 0.6994, 0, 0.5], ["Ge", "3g", 0.3843, 0, 0.5]], "relaxed_in": "r²SCAN", "starting_structure": "a calculated one from the Alexandria database"}, "values": {"unscreened_plasma_energy_of_free_electrons_eV": 3.58, "polarisation_of_plasmon_and_onset": "none, as they are those of the mean ε", "lowest_plasmon_eV": 11.09, "interband_onset_eV": null, "reflectance_percent": {"450 nm": 63, "550 nm": 59, "633 nm": 63, "650 nm": 63}, "permittivity_at_633_nm": {"ε1": -6.2, "ε2": 28}, "dip_in_reflectance": {"wavelength_nm": 560, "reflectance_percent": 59}, "interband_ε2": {"0.5 eV": 62, "0.75 eV": 43, "1 eV": 41, "1.25 eV": 36, "1.5 eV": 30, "2 eV": 26, "3 eV": 18, "5 eV": 3.6}, "plasmonic_quality_−ε1/ε2_at_633_nm": 0.23, "colour_CIELAB": {"L*": 82, "a*": 2, "b*": -3, "C*": 3}, "sunlight_absorbed_by_an_opaque_piece_percent": 37, "daylight_through_a_10_nm_film_percent": 17, "width_of_hyperbolic_range_eV": 0.0, "absorption_of_a_small_sphere_in_water_um2_per_um3": {"400 to 700 nm": 11, "700 to 1350 nm": 4.1}, "mean_interband_ε2_from_800_to_2500_nm": 40}, "ground_state": {"method": "r²SCAN", "program": "dft", "energy_above_hull_meV_per_atom": 129, "magnetic_order": "none"}, "notes_on_the_results": {"notes": ["The mean ε₁ first rises through zero at 0.85 eV, but with an ε₂ of 43 that is too damped to count as a plasmon. The lowest zero that is sharp, or has little loss, is the plasmon at 11.09 eV.", "The mean ε₂ of the transitions between bands is already over 1 at 0.3 eV, the lowest energy that is looked at, so no onset is given. A clear window, in which it stays under 1 just above the plasmon, is looked for only where the plasmon lies under 5 eV.", "At 633 nm, depending on the polarisation, it reflects 65% across c and 58% along c, a contrast of 8 points by the unrounded values.", "The absorption of a small sphere of it in water has no strong, clear peak between 0.5 and 5 eV, but rises to 112 μm² per μm³ by 5 eV. The sphere's plasmon needs ε₁ near −3.5 and a small ε₂.", "From 0.69 eV to 1.62 eV, ε₁ is negative for one polarisation and positive for another, and that is the widest of several such stretches. But to count as hyperbolic it has to be larger in size than ε₂ in both, and no such range is 0.05 eV wide. Within that stretch it comes nearest at 0.75 eV, where ε is −9.9 + 55i across c and 5.4 + 28i along c."]}, "run_times": {"this_property": ["r²SCAN single point with independent-particle optics (11 atoms, 250 k-points, 167 bands, k·p interpolation between the k-points): 4.7 min on 4 vCPUs (Intel Xeon)."]}}